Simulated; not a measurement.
{"formula": "Cd2GeO4", "space_group": "Fddd", "property": "refractive index and optical absorption", "method": {"name": "r²SCAN by independent particles, moved to HSE06's gap, without excitons, local fields, phonons or spin–orbit coupling", "program": "dft", "known_error": "In our tests on 54 crystals with direct gaps over 1.2 eV, it missed the refractive index measured below the gap by 3% on average, while Abbe numbers were about a quarter too high, and absorption near the edge was often only half the measured."}, "notes": ["The onsets share the error of HSE06's gap. In our tests on 31 oxides and halides of Zn, Cd, Ga, In, Ge, Sn or Sb, HSE06's gap was nearly always narrower than the measured one, by 0.55 eV on average.", "The remaining notes are on the crystal's structure and ground state.", "The gap of an oxide of Zn, Cd, In or tetravalent Sn in r²SCAN is often half the real one."], "values": {"refractive_index_at_long_wavelengths": 1.94, "electronic_permittivity": 3.77, "refractive_index_at_589_nm": 2.0, "refractive_index_at_589_nm_by_polarisation": {"along a": 2.0, "along b": 1.99, "along c": 2.02}, "birefringence_at_long_wavelengths": 0.03, "birefringence_at_589_nm": 0.027, "abbe_number": 20, "onset_of_direct_absorption_at_1_per_μm_eV": 3.17, "onset_above_band_gap_eV": 0.49, "onset_of_direct_absorption_at_10_per_μm_eV": 3.99, "direct_absorption_at_589_nm_per_μm": 0, "efficiency_of_an_ideal_solar_cell_0.5_μm_thick_by_direct_absorption_percent": 2.9}, "structure": {"origin_choice": 2, "cell": {"a": 6.176, "b": 10.076, "c": 11.943}, "sites": [["Cd", "16f", 0.125, 0.4396, 0.125], ["Ge", "8a", 0.125, 0.125, 0.125], ["O", "32h", 0.0344, 0.2619, 0.4513]], "relaxed_in": "r²SCAN", "starting_structure": "a calculated one from the Alexandria database"}, "ground_state": {"method": "r²SCAN", "program": "dft", "energy_above_hull_meV_per_atom": 7, "magnetic_order": "none"}, "notes_on_the_results": {"notes": ["Every transition is moved up by 1.02 eV, which makes the least direct gap 2.86 eV, as in HSE06. The band gap in HSE06 is 2.68 eV, and without phonons nothing is absorbed between the two.", "The transition across r²SCAN's least direct gap, at Γ, is forbidden or nearly so: its Kane energy 2|p|²/m is under 0.01 eV. The first transition at that point whose mean Kane energy is 1 eV or more lies 0.29 eV higher.", "Direct absorption that is under 1 per μm, but can still matter in a thick piece, begins at the least direct gap of 2.86 eV.", "Some polarisation reaches 1 per μm at 3.14 eV, and at 3.41 eV all of them do, a spread of 0.27 eV. By axis, it is first reached at 3.21 eV along a, 3.14 eV along b and 3.41 eV along c.", "Up to 10 eV, the mean ε₂, smoothed by 0.1 eV, has a peak of 3.4 at 8.6 eV.", "Sunlight (AM1.5G) offers 4.2 mA/cm² above the band gap of 2.68 eV, of which a film 500 nm thick on a mirror, with no reflection at its front, absorbs 1.3 by direct transitions. With only the radiative loss of a perfect absorber with that gap, a film's efficiency would be 2.9%.", "The remaining notes are on the crystal's structure and ground state.", "The crystal lies 7 meV per atom above another structure of this formula, a measured one (COD 1525661) in space group Pnma."]}, "run_times": {"this_property": ["HSE06 single point with band energies (14 atoms, 63 k-points, bands at 5 k-points): 43 s on 16 vCPUs (Intel Xeon).", "r²SCAN single point with independent-particle optics (14 atoms, 96 k-points, 48-point k-mesh for the optics, 119 bands, k·p interpolation between the k-points): 34 s on 4 vCPUs (Intel Xeon).", "r²SCAN single point with independent-particle optics (14 atoms, 96 k-points, 1 k-point for the optics, 21 empty bands): 9 s on 4 vCPUs (AMD EPYC).", "Together these used 14 vCPU-minutes."]}}